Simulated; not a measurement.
{"formula": "La2Co3Sn", "space_group": "R-3m", "property": "optical response and colour of a metal", "method": {"name": "r²SCAN", "program": "dft", "known_error": "In our tests on 21 metals, its reflectance near 633 nm missed the measured one by 4 percentage points in the median, but by 19 to 28 in copper, TiN and AuAl₂, and in an earlier test by 38 in VN."}, "notes": ["The spectrum is that of independent particles, without local fields or spin–orbit coupling. The free electrons' damping isn't calculated, but taken as 0.1 eV. The transitions between bands are smeared by 0.1 eV, and their lifetimes, which would smooth peaks and dips, are left out.", "A reflectance is a flat surface's at normal incidence, and the colour is that of its mirror reflection in daylight. They and ε are means over polarisations. The film is free-standing and has that mean ε, and the sunlight is AM1.5G. The sphere is far smaller than the wavelength, and a value for a range is a mean over photon energy. The dip is the lowest clear local minimum from 390 to 750 nm, and its place is only rough.", "These are the figures of the magnetic order that is given, and can change much with that order. The plasma energy and colour can be far off if the moments are false. r²SCAN misplaces the f levels of La, so the transitions from or to them are unreliable.", "The lowest plasmon is taken as the first energy at which ε₁ rises through zero with an ε₂ under 2, or under 5 if that zero is sharp. The strongest peak of energy loss can lie far higher. Over 8 eV ε₁ often grazes zero, so the plasmon can be many eV wide, and another zero could have counted. Its energy hasn't been tested against measurement.", "The remaining notes are on the crystal's structure and ground state.", "r²SCAN can give a metal moments that are too large, or that the real one lacks, and can choose the wrong order."], "caution": "The crystal's structure or ground state is in some doubt; see the notes after the results.", "values": {"unscreened_plasma_energy_of_free_electrons_eV": 2.84, "least_unscreened_plasma_energy_over_polarisations_eV": 2.57, "polarisation_of_plasmon_and_onset": "along c", "lowest_plasmon_eV": 12.72, "interband_onset_eV": null, "reflectance_percent": {"450 nm": 55, "550 nm": 52, "633 nm": 50, "650 nm": 50}, "permittivity_at_633_nm": {"ε1": 5.1, "ε2": 20}, "dip_in_reflectance": {"wavelength_nm": 670, "reflectance_percent": 50}, "interband_ε2": {"0.5 eV": 50, "0.75 eV": 45, "1 eV": 38, "1.25 eV": 30, "1.5 eV": 21, "2 eV": 20, "3 eV": 16, "5 eV": 7.3}, "colour_CIELAB": {"L*": 77, "a*": 0, "b*": -3, "C*": 3}, "sunlight_absorbed_by_an_opaque_piece_percent": 44, "daylight_through_a_10_nm_film_percent": 21, "width_of_hyperbolic_range_eV": 0.0, "absorption_of_a_small_sphere_in_water_um2_per_um3": {"400 to 700 nm": 13, "700 to 1350 nm": 5.4}, "mean_interband_ε2_from_800_to_2500_nm": 36}, "structure": {"cell": {"a": 5.419, "c": 14.192}, "sites": [["La", "6c", 0, 0, 0.3893], ["Co", "9d", 0.5, 0, 0.5], ["Sn", "3a", 0, 0, 0]], "relaxed_in": "r²SCAN", "starting_structure": "a guess, made by putting other elements into a known structure and scaling its cell"}, "ground_state": {"method": "r²SCAN", "program": "dft", "energy_above_hull_meV_per_atom": 309, "magnetic_order": "ferromagnetic"}, "notes_on_the_results": {"notes": ["The free electrons' plasma energy is 2.84 eV (2.6 across c and 3.3 along c). The plasmon is given for light polarised along c, where the crystal conducts best. That polarisation's ε₁ first rises through zero at 0.81 eV, but with an ε₂ of 45 that is too damped to count as a plasmon. The lowest zero that is sharp, or has little loss, is the plasmon at 12.72 eV.", "For light polarised along c, the ε₂ of the transitions between bands is already over 1 at 0.3 eV, the lowest energy that is looked at, so no onset is given. A clear window, in which it stays under 1 just above the plasmon, is looked for only where the plasmon lies under 5 eV.", "At 633 nm, depending on the polarisation, it reflects 52% across c and 47% along c, a contrast of 5 points.", "The absorption of a small sphere of it in water has no strong, clear peak between 0.5 and 5 eV, but rises to 71 μm² per μm³ by 5 eV. The sphere's plasmon needs ε₁ near −3.5 and a small ε₂.", "From 1.02 eV to 1.68 eV, ε₁ is negative for one polarisation and positive for another, and that is the widest of several such stretches. But to count as hyperbolic it has to be larger in size than ε₂ in both, and no such range is 0.05 eV wide. Within that stretch it comes nearest at 1.53 eV, where ε is 4.7 + 22i across c and −4.3 + 19i along c.", "The remaining notes are on the crystal's structure and ground state.", "The crystal's relaxation moved far from the starting structure."]}, "run_times": {"this_property": ["r²SCAN single point with independent-particle optics (6 atoms, 800 k-points, 122 bands, k·p interpolation between the k-points, spin-polarised): 3.5 min on 4 vCPUs (AMD EPYC)."]}}